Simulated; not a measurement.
{"formula": "Cu3NbS4", "space_group": "P-43m", "property": "formation and cohesive energy", "units": {"formation energy": "eV per atom", "cohesive energy": "eV per atom"}, "notes": ["The measured volume is a single paper's, mostly at room temperature, and other papers' can differ from it by 1 or 2%.", "These energies are for 0 K, without zero-point motion, and without spin–orbit coupling unless their method names it.", "The starting structure is a measured one from the Crystallography Open Database, with 8 atoms in the primitive cell.", "A method without structure_from relaxed the crystal itself. Its time sums all of its runs on this crystal, with any search of magnetic orders. A method with structure_from starts from that ground state, whose runs its time leaves out, and so does one with relaxed_again_from, which then relaxes the crystal by its own method. Runs on elements and free atoms, which many crystals share, are mostly left out too. Machines differ, so like runs' times can differ severalfold. K-points are counted before symmetry."], "calculated": {"the local density approximation": [{"method": "LDA", "program": "our DFT code", "notes": ["Its PAW files were made for PBE, and in tests two programs' LDA formation energies typically differed by 0.01 eV per atom, and by 0.02 in oxides."], "values": {"formation energy": -0.623}, "vCPU_hours": 0.039, "longest_run": "Our DFT code, LDA single point with band energies (8 atoms, 54 k-points, bands at 36 k-points): 7 s on 4 vCPUs (AMD EPYC)"}], "GGAs": [{"method": "BLYP", "program": "our DFT code", "values": {"formation energy": -0.689}, "vCPU_hours": 0.057, "longest_run": "Our DFT code, BLYP single point (8 atoms, 54 k-points, spin-polarised): 13 s on 4 vCPUs (Intel Xeon)"}, {"method": "PBE", "program": "VASP 6.6.1", "values": {"formation energy": -0.62}}, {"method": "PBE", "program": "our DFT code", "values": {"formation energy": -0.621}, "vCPU_hours": 0.046, "longest_run": "Our DFT code, PBE single point (8 atoms, 54 k-points, spin-polarised): 10 s on 4 vCPUs (AMD EPYC)"}, {"method": "PBEsol", "program": "our DFT code", "values": {"formation energy": -0.616}, "vCPU_hours": 0.048, "longest_run": "Our DFT code, PBEsol single point (8 atoms, 54 k-points, spin-polarised): 13 s on 4 vCPUs (Intel Xeon)"}, {"method": "PBEsol", "program": "VASP 6.6.1", "values": {"formation energy": -0.616}}, {"method": "revPBE", "program": "our DFT code", "values": {"formation energy": -0.595}, "vCPU_hours": 0.048, "longest_run": "Our DFT code, revPBE single point (8 atoms, 54 k-points, spin-polarised): 11 s on 4 vCPUs (AMD EPYC)"}, {"method": "RPBE", "program": "our DFT code", "values": {"formation energy": -0.599}, "vCPU_hours": 0.06, "longest_run": "Our DFT code, RPBE single point (8 atoms, 54 k-points, spin-polarised): 15 s on 4 vCPUs (Intel Xeon)"}], "GGAs with dispersion forces": [{"method": "BEEF-vdW", "program": "VASP 6.6.1", "values": {"formation energy": -0.613}}, {"method": "optB86b-vdW", "program": "VASP 6.6.1", "values": {"formation energy": -0.618}}, {"method": "optB88-vdW", "program": "VASP 6.6.1", "values": {"formation energy": -0.65}}, {"method": "PBE+D3", "program": "our DFT code", "values": {"formation energy": -0.543}, "vCPU_hours": 0.042, "longest_run": "Our DFT code, PBE+D3 single point (8 atoms, 54 k-points, spin-polarised): 10 s on 4 vCPUs (AMD EPYC)"}, {"method": "rev-vdW-DF2", "program": "VASP 6.6.1", "values": {"formation energy": -0.625}}, {"method": "revPBE+D3", "program": "our DFT code", "values": {"formation energy": -0.467}, "vCPU_hours": 0.043, "longest_run": "Our DFT code, revPBE+D3 single point (8 atoms, 54 k-points, spin-polarised): 10 s on 4 vCPUs (AMD EPYC)"}, {"method": "rVV10", "program": "VASP 6.6.1", "values": {"formation energy": -0.603}}, {"method": "vdW-DF-cx", "program": "VASP 6.6.1", "values": {"formation energy": -0.603}}, {"method": "vdW-DF2", "program": "VASP 6.6.1", "values": {"formation energy": -0.688}}, {"method": "vdW-DF3-opt2", "program": "VASP 6.6.1", "values": {"formation energy": -0.625}}], "meta-GGAs": [{"method": "LAK", "program": "VASP 6.6.1", "values": {"formation energy": -0.777}}, {"method": "MS2", "program": "VASP 6.6.1", "values": {"formation energy": -0.568}}, {"method": "OFR2", "program": "VASP 6.6.1", "notes": ["In our tests this functional took one or more elements, which it isn't run on, to energies that seem too low by over 0.1 eV per atom. A compound could do the same."], "values": {"formation energy": -0.649}}, {"method": "revTPSS", "program": "VASP 6.6.1", "notes": ["In our tests this functional took one or more elements, which it isn't run on, to energies that seem too low by over 0.1 eV per atom. A compound could do the same."], "values": {"formation energy": -0.51}}, {"method": "r²SCAN", "program": "our DFT code", "values": {"formation energy": -0.715, "cohesive energy": 4.46}, "vCPU_hours": 0.062, "longest_run": "Our DFT code, r²SCAN single point (8 atoms, 54 k-points, spin-polarised): 10 s on 4 vCPUs (AMD EPYC)"}, {"method": "r²SCAN", "program": "VASP 6.6.1", "values": {"formation energy": -0.721, "cohesive energy": 4.45}}, {"method": "r²SCAN", "program": "ABINIT 10.8.3", "values": {"formation energy": -0.718}}, {"method": "r²SCAN+D3", "program": "our DFT code", "values": {"formation energy": -0.673}, "vCPU_hours": 0.061, "longest_run": "Our DFT code, r²SCAN+D3 single point (8 atoms, 54 k-points, spin-polarised): 17 s on 4 vCPUs (Intel Xeon)"}, {"method": "r²SCAN+D4", "program": "our DFT code", "values": {"formation energy": -0.697}, "vCPU_hours": 0.06, "longest_run": "Our DFT code, r²SCAN+D4 single point (8 atoms, 54 k-points, spin-polarised): 14 s on 4 vCPUs (AMD EPYC)"}, {"method": "r²SCAN+rVV10", "program": "our DFT code", "values": {"formation energy": -0.69, "cohesive energy": 4.62}, "vCPU_hours": 0.048, "longest_run": "Our DFT code, r²SCAN+rVV10 single point with band energies (8 atoms, 54 k-points, bands at 36 k-points): 12 s on 4 vCPUs (Intel Xeon 6975P-C)"}, {"method": "r²SCAN-L", "program": "VASP 6.6.1", "notes": ["In our tests this functional took one or more elements, which it isn't run on, to energies that seem too low by over 0.1 eV per atom. A compound could do the same."], "values": {"formation energy": -0.683}}, {"method": "SCAN", "program": "VASP 6.6.1", "values": {"formation energy": -0.704}}], "hybrid functionals": [{"method": "B3LYP", "program": "our DFT code", "values": {"formation energy": -0.806}, "vCPU_hours": 0.3, "longest_run": "Our DFT code, B3LYP relaxation (8 atoms, 32 k-points, 5 steps): 39 s on 16 vCPUs (AMD EPYC)"}, {"method": "HSE06", "program": "our DFT code", "values": {"formation energy": -0.745}, "vCPU_hours": 0.31, "longest_run": "Our DFT code, HSE06 single point with band energies (8 atoms, 54 k-points, bands at 4 k-points): 27 s on 16 vCPUs (AMD EPYC)"}, {"method": "HSE06+D3", "program": "our DFT code", "values": {"formation energy": -0.621}, "vCPU_hours": 0.28, "longest_run": "Our DFT code, HSE06+D3 relaxation (8 atoms, 32 k-points, 5 steps): 37 s on 16 vCPUs (AMD EPYC)"}, {"method": "HSEsol", "program": "our DFT code", "values": {"formation energy": -0.741}, "vCPU_hours": 0.69, "longest_run": "Our DFT code, HSEsol relaxation (8 atoms, 32 k-points, 4 steps): 1.9 min on 16 vCPUs (AMD EPYC)"}, {"method": "PBE0", "program": "our DFT code", "values": {"formation energy": -0.759}, "vCPU_hours": 0.29, "longest_run": "Our DFT code, PBE0 relaxation (8 atoms, 32 k-points, 4 steps): 36 s on 16 vCPUs (AMD EPYC)"}, {"method": "r²SCAN0", "program": "our DFT code", "values": {"formation energy": -0.824}, "vCPU_hours": 0.24, "longest_run": "Our DFT code, r²SCAN0 relaxation (8 atoms, 32 k-points, 5 steps): 24 s on 16 vCPUs (AMD EPYC)"}, {"method": "r²SCANh", "program": "our DFT code", "values": {"formation energy": -0.76}, "vCPU_hours": 0.32, "longest_run": "Our DFT code, r²SCANh single point with band energies (8 atoms, 54 k-points, bands at 5 k-points): 44 s on 16 vCPUs (AMD EPYC)"}]}, "without_a_value": [{"methods": ["AM05 in VASP"], "why": "It ran, and gave no value of this that we count. Its report says: Elemental S couldn't be calculated in AM05, so there is no formation energy."}]}